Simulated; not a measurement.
{"formula": "Y2Ir2Ge", "space_group": "C2/c", "property": "Bader charges", "method": {"name": "r²SCAN, with Bader's analysis of the density", "program": "our DFT code", "known_error": "In our tests on over 100 crystals, our DFT code's and VASP's mean charges of an element differed by 0.01 e in the median, and by about 0.3 e at most, in perchlorates, where our DFT code's match a calculation with all the electrons."}, "notes": ["A Bader charge is not an oxidation state: in a salt it's usually smaller, and in an alloy it also counts how the atoms share the space.", "Our own script averages the atoms' charges, and gives any maximum of the density on a bond between two like atoms of a non-metal or metalloid to those atoms.", "Electrons between the atoms, as in an electride, count as an atom's unless the density has a maximum there.", "The values leave out spin–orbit coupling."], "structure": {"cell": {"a": 9.822, "b": 5.449, "c": 7.704, "beta": 102.9}, "sites": [["Y", "8f", 0.1477, 0.1444, 0.1492], ["Ir", "8f", 0.1336, 0.3651, 0.5003], ["Ge", "4e", 0, 0.6358, 0.25]], "relaxed_in": "r²SCAN", "starting_structure": "a calculated one from the Alexandria database"}, "values": {"mean_charges_e": {"Y": 1.7, "Ir": -1.57, "Ge": -0.25}, "mean_basin_volumes_Å3": {"Y": 15.2, "Ir": 25.2, "Ge": 19.6}}, "ground_state": {"method": "r²SCAN", "program": "our DFT code", "energy_above_hull_meV_per_atom": 5, "magnetic_order": "none"}, "run_times": {"this_property": ["Our DFT code, r²SCAN single point with Bader charges (10 atoms, 480 k-points): 13 s on 16 vCPUs (AMD EPYC)."]}}